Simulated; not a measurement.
{"material": "Nb on CdS(10-10)", "family": "semiconductors under one contact", "design": {"semiconductor": "CdS", "face": "(10-10)", "contact": "Nb"}, "name": "Nb on CdS(10-10)", "semiconductor": "CdS", "semiconductor_face": "(10-10)", "contact": "Nb", "contact_structure": "bcc", "contact_space_group": "Im-3m", "spin": "none, so any magnetic order is left out", "terminating_element": null, "segregated_element": null, "method": "Periodic cells of alternating semiconductor and contact, each with two interfaces and its own orientation of the contact, which takes the strain. The learned potential PET-MAD chose each cell's endings and arrangement. Our DFT code then relaxed all but the semiconductor's middle in r²SCAN (PAW, 480 eV). A barrier joins r²SCAN's Fermi level to the bulk's HSE06 band edges through the electrostatic potential in that middle, with spin–orbit coupling in the valence edge. It and the interface energy are means of the cell's two interfaces. The interface energy is against the bulk semiconductor and the strained contact, whose strain energy is the learned potential's, at the chemical potentials given, which are in the middle of any range that is left free, and against the pure element for any added atoms. That with no reservoir has each cell at the potentials that favour it least, of those that the two crystals allow. A relaxation has settled once its forces are under 0.12 eV/Å and the next step promises under 0.03 eV, or once they are under 0.35 eV/Å and two steps have gained under 0.03 eV.", "check_against_measurements": {"summary": "The calculated electron barriers were compared with 84 published values, for cleanly laid metals and a few silicides on 16 semiconductors, and their difference between two semiconductors under one contact was 0.42 eV off (root mean square), or 0.38 eV without two partly finished cases. Diamond, SiC, GaN and ZnO were then set aside, as their barriers had been 0.6 to 1.2 eV off in separate checks of changing the contact, and on the other eleven it was 0.30 eV off, against 0.58 eV for predicting none, with barriers that were 0.16 eV too low on average, and nearly 0.4 eV on ZnS, ZnTe and CdTe. The difference between two contacts on one III–V crystal was worse than predicting none, and so was that between two nitrides or other such compounds on Si or Ge. On Ge, counting a later comparison, six of the seven contacts that were calculated under 0.35 eV measure 0.49 to 0.60. The ordered alloys, InAs, GaSb, AlSb, AlP, BP, BAs, BeTe, CdSe, the polar faces of CdS, compound contacts on any of these but Si and Ge, hole barriers, interface energies and the effect of changing the face are unchecked.", "properties": {"electron barrier": {"bar": "missed, with an error in a change of 0.42 eV, against a bar of 0.40 and 1.50 for predicting no change, once two partly finished cases are counted", "least_change_taken_as_resolved": "0.45 eV"}}, "failed": {"a barrier's change between two contacts on one III–V crystal": "an error in a change of 0.22 eV, against a bar of 0.40 and 0.17 for predicting no change", "a barrier's change between two nitrides or other such compounds on Si or Ge": "an error in a change of 0.36 eV, against a bar of 0.40 and 0.26 for predicting no change"}}, "notes": ["every interface is clean and at 0 K; the search lets the outer 3 to 4 Å of each crystal mix, which for a reactive metal can take up most or all of the contact, as that may be only 11 Å thick", "the search is short and can miss the lowest arrangement, and the barriers have no image lowering or band bending", "the k-mesh is shifted to leave out the zone's centre, so states at a band's very edge aren't sampled; a negative barrier means that the Fermi level lies in the band, and its size is rough", "VASP supplied the band edges' small steps from the k-mesh to the true extrema, and the spin–orbit shift"], "caution": "Some of these results are doubtful; see the notes after them.", "electron_barrier_eV": 0.05, "hole_barrier_eV": 2.12, "hse06_band_gap_eV": 2.16, "interface_energy_J_per_m2": -0.45, "interface_energy_with_no_reservoir_J_per_m2": 0.24, "values_are": "means over the cells", "cells_without_a_result": 0, "barrier_standard_error_eV": 0.21, "barrier_standard_error_is": "from the difference between a cell's two interfaces", "chemical_potentials_against_the_elements_eV": {"Cd": -0.81, "S": -0.81, "Nb": 0.0}, "cells": [{"contact_face": "(100)", "contact_strains_percent": [2.6, -5.3], "area_angstrom2": 84.8, "formula": "Cd35Nb64S43", "electron_barrier_eV": 0.1, "hole_barrier_eV": 2.07, "interface_energy_J_per_m2": -0.59, "rough_electron_barriers_at_the_semiconductors_upper_and_lower_faces_from_the_field_in_its_middle_eV": [-0.5, 0.69], "depth_of_the_deepest_atom_whose_bonding_differs_from_the_bulks_angstrom": 4.2, "k_mesh": [4, 2, 1], "largest_force_eV_per_angstrom": 0.073, "relaxation_settled": true, "thickest_mixed_layer_angstrom": 0.0, "contact_atoms": 64, "contact_atoms_over_3.6_angstrom_from_the_semiconductors": 34, "structure_from_the_learned_potential": {"lattice_angstrom": [[0.0, 6.778, 0.0], [-12.511, 0.0, 0.0], [4.638, -0.938, 37.19]], "species": ["Nb", "Nb", "Nb", "Nb", "Nb", "Nb", "Nb", "Nb", "Nb", "Nb", "Nb", "Nb", "Nb", "Nb", "Nb", "Nb", "S", "S", "S", "S", "S", "S", "S", "Cd", "Cd", "Cd", "Cd", "S", "S", "S", "Cd", "Cd", "S", "Cd", "S", "Cd", "S", "Cd", "S", "Cd", "S", "Cd", "S", "Cd", "S", "Cd", "S", "Cd", "S", "Cd", "S", "Cd", "S", "Cd", "S", "Cd", "S", "Cd", "S", "Cd", "S", "Cd", "S", "Cd", "S", "Cd", "S", "Cd", "S", "Cd", "S", "Cd", "S", "Cd", "S", "Cd", "S", "Cd", "S", "Cd", "Cd", "S", "S", "S", "Cd", "Cd", "Cd", "Cd", "S", "S", "S", "S", "S", "S", "Nb", "Nb", "Nb", "Nb", "Nb", "Nb", "Nb", "Nb", "Nb", "Nb", "Nb", "Nb", "Nb", "Nb", "Nb", "Nb", "Nb", "Nb", "Nb", "Nb", "Nb", "Nb", "Nb", "Nb", "Nb", "Nb", "Nb", "Nb", "Nb", "Nb", "Nb", "Nb", "Nb", "Nb", "Nb", "Nb", "Nb", "Nb", "Nb", "Nb", "Nb", "Nb", "Nb", "Nb", "Nb", "Nb", "Nb", "Nb"], "cartesian_positions_angstrom": [[-8.424, 3.098, -14.597], [-5.292, 6.497, -14.528], [-11.551, 6.496, -14.515], [-5.305, 3.104, -14.516], [-2.165, 6.494, -14.478], [-8.423, 6.496, -14.522], [-11.539, 3.102, -14.5], [-2.165, 3.105, -14.468], [-9.973, 4.792, -12.88], [-6.868, 4.794, -12.891], [-6.885, 1.42, -12.822], [-3.732, 4.814, -12.74], [-0.596, 4.811, -12.732], [-9.951, 1.414, -12.802], [-3.742, 1.398, -12.733], [-0.584, 1.399, -12.724], [-8.415, 3.15, -11.866], [-5.407, 6.483, -11.818], [-11.434, 6.479, -11.804], [-5.3, 3.116, -11.818], [-2.166, 3.102, -11.767], [-11.538, 3.114, -11.8], [-2.165, 6.497, -11.726], [-10.19, 2.192, -9.539], [-6.477, 2.193, -9.506], [-10.373, 6.755, -7.938], [-6.312, 6.758, -7.913], [-2.078, 4.161, -7.971], [-10.41, 4.223, -7.912], [-6.265, 4.234, -7.896], [-2.084, 6.494, -7.271], [-8.34, 3.428, -6.611], [-8.351, 0.836, -6.569], [-4.112, 3.444, -6.668], [-4.21, 0.843, -6.629], [-12.556, 3.44, -6.669], [-12.466, 0.84, -6.632], [-4.17, 0.003, -4.214], [-4.17, 4.226, -4.214], [-12.511, 0.003, -4.214], [-12.511, 4.226, -4.214], [-8.341, 0.003, -4.214], [-8.341, 4.226, -4.214], [-6.256, 3.392, -3.01], [-6.256, 0.837, -3.01], [-2.085, 3.392, -3.01], [-2.085, 0.837, -3.01], [-10.426, 3.392, -3.01], [-10.426, 0.837, -3.01], [-2.085, 0.003, -0.602], [-2.085, 4.226, -0.602], [-10.426, 0.003, -0.602], [-10.426, 4.226, -0.602], [-6.256, 0.003, -0.602], [-6.256, 4.226, -0.602], [-4.17, 3.392, 0.602], [-4.17, 0.837, 0.602], [-12.511, 3.392, 0.602], [-12.511, 0.837, 0.602], [-8.341, 3.392, 0.602], [-8.341, 0.837, 0.602], [-12.511, 0.003, 3.01], [-12.511, 4.226, 3.01], [-8.341, 0.003, 3.01], [-8.341, 4.226, 3.01], [-4.17, 0.003, 3.01], [-4.17, 4.226, 3.01], [-2.085, 3.392, 4.214], [-2.085, 0.837, 4.214], [-10.426, 3.392, 4.214], [-10.426, 0.837, 4.214], [-6.256, 3.392, 4.214], [-6.256, 0.837, 4.214], [-10.334, 0.033, 6.624], [-10.453, 4.217, 6.658], [-6.369, 0.025, 6.6], [-6.272, 4.231, 6.594], [-2.015, -0.068, 6.578], [-2.196, 4.149, 6.702], [-8.325, 3.069, 7.324], [-0.053, 3.076, 7.316], [-4.146, 0.828, 7.677], [-8.342, 0.731, 7.988], [-12.462, 0.69, 7.962], [-4.323, 3.364, 8.08], [-4.182, 5.978, 9.518], [-11.694, 0.441, 10.494], [-5.33, 3.729, 10.689], [-8.446, 3.852, 11.525], [-2.193, 0.431, 11.548], [-8.553, 0.463, 11.574], [-11.652, 3.825, 11.58], [-2.327, 3.814, 11.601], [-5.389, 0.46, 11.704], [-10.102, 5.533, 12.503], [-10.085, 2.161, 12.524], [-6.948, 2.152, 12.568], [-0.686, 5.493, 12.563], [-0.676, 2.15, 12.573], [-6.967, 5.559, 12.58], [-3.815, 5.549, 12.61], [-3.796, 2.09, 12.627], [-8.528, 3.848, 14.242], [-8.509, 0.454, 14.262], [-11.629, 0.446, 14.235], [-5.383, 3.838, 14.252], [-2.25, 0.437, 14.284], [-2.228, 3.827, 14.284], [-11.625, 3.837, 14.301], [-5.391, 0.447, 14.37], [-0.675, 5.538, 15.916], [-10.07, 5.545, 15.902], [-6.95, 5.528, 15.923], [-3.814, 5.518, 15.939], [-0.67, 2.132, 15.921], [-10.064, 2.146, 15.902], [-6.946, 2.163, 15.923], [-3.811, 2.148, 15.938], [-2.231, 3.841, 17.635], [-11.612, 3.847, 17.639], [-8.499, 3.848, 17.638], [-5.374, 3.844, 17.643], [-2.23, 0.451, 17.639], [-11.614, 0.458, 17.641], [-8.502, 0.461, 17.644], [-5.373, 0.455, 17.65], [-3.793, 2.154, 19.295], [-0.652, 2.155, 19.309], [-10.047, 2.16, 19.336], [-6.933, 2.16, 19.318], [-3.794, 5.543, 19.298], [-0.655, 5.548, 19.313], [-10.048, 5.55, 19.334], [-6.931, 5.547, 19.321], [-5.357, 0.466, 21.019], [-2.22, 0.467, 21.012], [-11.603, 0.471, 21.075], [-8.484, 0.47, 21.081], [-5.36, 3.857, 21.015], [-2.218, 3.857, 21.005], [-11.6, 3.859, 21.064], [-8.485, 3.858, 21.071]]}, "structure_relaxed_in_r2scan": {"lattice_angstrom": [[0.0, 6.778, 0.0], [-12.511, 0.0, 0.0], [4.608, -0.964, 37.197]], "species": ["Nb", "Nb", "Nb", "Nb", "Nb", "Nb", "Nb", "Nb", "Nb", "Nb", "Nb", "Nb", "Nb", "Nb", "Nb", "Nb", "S", "S", "S", "S", "S", "S", "S", "Cd", "Cd", "Cd", "Cd", "S", "S", "S", "Cd", "Cd", "S", "Cd", "S", "Cd", "S", "Cd", "S", "Cd", "S", "Cd", "S", "Cd", "S", "Cd", "S", "Cd", "S", "Cd", "S", "Cd", "S", "Cd", "S", "Cd", "S", "Cd", "S", "Cd", "S", "Cd", "S", "Cd", "S", "Cd", "S", "Cd", "S", "Cd", "S", "Cd", "S", "Cd", "S", "Cd", "S", "Cd", "S", "Cd", "Cd", "S", "S", "S", "Cd", "Cd", "Cd", "Cd", "S", "S", "S", "S", "S", "S", "Nb", "Nb", "Nb", "Nb", "Nb", "Nb", "Nb", "Nb", "Nb", "Nb", "Nb", "Nb", "Nb", "Nb", "Nb", "Nb", "Nb", "Nb", "Nb", "Nb", "Nb", "Nb", "Nb", "Nb", "Nb", "Nb", "Nb", "Nb", "Nb", "Nb", "Nb", "Nb", "Nb", "Nb", "Nb", "Nb", "Nb", "Nb", "Nb", "Nb", "Nb", "Nb", "Nb", "Nb", "Nb", "Nb", "Nb", "Nb"], "cartesian_positions_angstrom": [[-8.416, 3.13, -14.621], [-5.305, 6.519, -14.561], [-11.525, 6.52, -14.559], [-5.303, 3.126, -14.547], [-2.159, 6.512, -14.527], [-8.417, 6.527, -14.569], [-11.525, 3.125, -14.542], [-2.16, 3.127, -14.518], [-9.978, 4.813, -12.912], [-6.85, 4.812, -12.919], [-6.873, 1.445, -12.86], [-3.717, 4.835, -12.793], [-0.6, 4.836, -12.791], [-9.959, 1.446, -12.849], [-3.732, 1.418, -12.784], [-0.586, 1.42, -12.781], [-8.412, 3.171, -11.9], [-5.398, 6.508, -11.851], [-11.435, 6.506, -11.846], [-5.284, 3.14, -11.797], [-2.16, 3.12, -11.796], [-11.546, 3.142, -11.792], [-2.16, 6.523, -11.749], [-10.164, 2.112, -9.548], [-6.546, 2.125, -9.529], [-10.371, 6.719, -7.904], [-6.322, 6.726, -7.902], [-2.086, 4.163, -7.98], [-10.417, 4.198, -7.918], [-6.269, 4.207, -7.904], [-2.089, 6.495, -7.276], [-8.345, 3.417, -6.619], [-8.35, 0.841, -6.542], [-4.126, 3.438, -6.685], [-4.206, 0.847, -6.618], [-12.556, 3.437, -6.685], [-12.481, 0.845, -6.618], [-4.17, 0.003, -4.214], [-4.17, 4.226, -4.214], [-12.511, 0.003, -4.214], [-12.511, 4.226, -4.214], [-8.341, 0.003, -4.214], [-8.341, 4.226, -4.214], [-6.256, 3.392, -3.01], [-6.256, 0.837, -3.01], [-2.085, 3.392, -3.01], [-2.085, 0.837, -3.01], [-10.426, 3.392, -3.01], [-10.426, 0.837, -3.01], [-2.085, 0.003, -0.602], [-2.085, 4.226, -0.602], [-10.426, 0.003, -0.602], [-10.426, 4.226, -0.602], [-6.256, 0.003, -0.602], [-6.256, 4.226, -0.602], [-4.17, 3.392, 0.602], [-4.17, 0.837, 0.602], [-12.511, 3.392, 0.602], [-12.511, 0.837, 0.602], [-8.341, 3.392, 0.602], [-8.341, 0.837, 0.602], [-12.511, 0.003, 3.01], [-12.511, 4.226, 3.01], [-8.341, 0.003, 3.01], [-8.341, 4.226, 3.01], [-4.17, 0.003, 3.01], [-4.17, 4.226, 3.01], [-2.085, 3.392, 4.214], [-2.085, 0.837, 4.214], [-10.426, 3.392, 4.214], [-10.426, 0.837, 4.214], [-6.256, 3.392, 4.214], [-6.256, 0.837, 4.214], [-10.346, 0.029, 6.646], [-10.46, 4.208, 6.664], [-6.364, -0.002, 6.607], [-6.283, 4.213, 6.594], [-1.988, -0.082, 6.59], [-2.189, 4.138, 6.702], [-8.329, 3.063, 7.359], [-0.064, 3.083, 7.375], [-4.138, 0.785, 7.655], [-8.342, 0.714, 7.989], [-12.448, 0.692, 8.011], [-4.345, 3.301, 8.157], [-4.118, 5.921, 9.509], [-11.672, 0.454, 10.564], [-5.337, 3.75, 10.734], [-8.413, 3.872, 11.492], [-2.13, 0.454, 11.541], [-8.589, 0.472, 11.55], [-11.645, 3.837, 11.54], [-2.34, 3.833, 11.592], [-5.387, 0.48, 11.658], [-10.106, 5.52, 12.483], [-10.082, 2.205, 12.51], [-6.953, 2.145, 12.548], [-0.662, 5.488, 12.565], [-0.657, 2.192, 12.585], [-6.959, 5.595, 12.558], [-3.796, 5.592, 12.565], [-3.788, 2.088, 12.6], [-8.503, 3.864, 14.238], [-8.524, 0.469, 14.247], [-11.616, 0.463, 14.239], [-5.374, 3.863, 14.231], [-2.218, 0.461, 14.279], [-2.244, 3.844, 14.291], [-11.62, 3.852, 14.287], [-5.381, 0.469, 14.329], [-0.67, 5.533, 15.908], [-10.065, 5.537, 15.902], [-6.952, 5.564, 15.892], [-3.809, 5.56, 15.914], [-0.666, 2.172, 15.923], [-10.06, 2.18, 15.893], [-6.949, 2.167, 15.898], [-3.805, 2.148, 15.911], [-2.259, 3.854, 17.61], [-11.617, 3.858, 17.614], [-8.483, 3.86, 17.613], [-5.377, 3.86, 17.576], [-2.222, 0.467, 17.611], [-11.618, 0.465, 17.603], [-8.52, 0.469, 17.614], [-5.38, 0.474, 17.59], [-3.809, 2.166, 19.276], [-0.664, 2.157, 19.307], [-10.066, 2.159, 19.325], [-6.944, 2.169, 19.297], [-3.812, 5.553, 19.277], [-0.678, 5.558, 19.297], [-10.065, 5.55, 19.329], [-6.933, 5.555, 19.293], [-5.376, 0.486, 20.979], [-2.246, 0.481, 20.988], [-11.623, 0.463, 21.045], [-8.499, 0.464, 21.036], [-5.373, 3.849, 20.987], [-2.238, 3.849, 20.978], [-11.622, 3.857, 21.027], [-8.505, 3.859, 21.027]]}}, {"contact_face": "(110)", "contact_strains_percent": [6.3, -6.0], "area_angstrom2": 84.8, "formula": "Cd35Nb66S44", "electron_barrier_eV": -0.03, "hole_barrier_eV": 2.19, "interface_energy_J_per_m2": -0.41, "rough_electron_barriers_at_the_semiconductors_upper_and_lower_faces_from_the_field_in_its_middle_eV": [0.18, -0.24], "depth_of_the_deepest_atom_whose_bonding_differs_from_the_bulks_angstrom": 3.5, "k_mesh": [4, 2, 1], "largest_force_eV_per_angstrom": 0.114, "relaxation_settled": true, "thickest_mixed_layer_angstrom": 0.0, "contact_atoms": 66, "contact_atoms_over_3.6_angstrom_from_the_semiconductors": 44, "structure_from_the_learned_potential": {"lattice_angstrom": [[0.0, 6.778, 0.0], [-12.511, 0.0, 0.0], [-5.546, -0.002, 36.645]], "species": ["Nb", "Nb", "Nb", "Nb", "Nb", "Nb", "Nb", "Nb", "Nb", "Nb", "Nb", "Nb", "Nb", "Nb", "Nb", "Nb", "Nb", "Nb", "Nb", "Nb", "Nb", "Nb", "S", "S", "S", "S", "S", "S", "S", "Cd", "Cd", "Cd", "Cd", "Cd", "Cd", "S", "S", "S", "Cd", "S", "Cd", "S", "Cd", "S", "Cd", "S", "Cd", "S", "Cd", "S", "Cd", "S", "Cd", "S", "Cd", "S", "Cd", "S", "Cd", "S", "Cd", "S", "Cd", "S", "Cd", "S", "Cd", "S", "Cd", "S", "Cd", "S", "Cd", "S", "Cd", "S", "Cd", "S", "Cd", "S", "Cd", "S", "Cd", "S", "Cd", "S", "S", "Cd", "S", "Cd", "S", "Cd", "Cd", "Cd", "S", "S", "S", "S", "S", "S", "S", "Nb", "Nb", "Nb", "Nb", "Nb", "Nb", "Nb", "Nb", "Nb", "Nb", "Nb", "Nb", "Nb", "Nb", "Nb", "Nb", "Nb", "Nb", "Nb", "Nb", "Nb", "Nb", "Nb", "Nb", "Nb", "Nb", "Nb", "Nb", "Nb", "Nb", "Nb", "Nb", "Nb", "Nb", "Nb", "Nb", "Nb", "Nb", "Nb", "Nb", "Nb", "Nb", "Nb", "Nb"], "cartesian_positions_angstrom": [[-12.173, 5.382, -14.82], [-3.058, 6.017, -14.822], [-5.342, 4.132, -14.79], [-8.735, 4.753, -14.783], [-1.931, 3.492, -14.769], [-6.504, -0.151, -14.766], [-11.035, 2.867, -14.749], [-7.627, 2.269, -14.714], [-4.202, 1.682, -14.725], [-9.899, 0.452, -14.705], [-0.787, 1.068, -14.706], [-10.532, 5.002, -12.544], [-1.389, 5.647, -12.503], [-7.036, 4.447, -12.464], [-3.628, 3.875, -12.46], [-4.792, 6.283, -12.486], [-0.234, 3.22, -12.413], [-9.278, 2.618, -12.381], [-5.861, 2.001, -12.294], [-8.272, 0.116, -12.247], [-2.466, 1.386, -12.224], [-11.576, 0.754, -12.177], [-8.821, 4.717, -10.788], [-12.198, 5.417, -10.728], [-3.102, 6.097, -10.714], [-6.375, 0.036, -10.66], [-4.082, 2.383, -10.52], [-0.654, 1.642, -10.371], [-9.743, 1.006, -10.38], [-1.96, 3.841, -9.934], [-10.941, 3.203, -9.856], [-6.558, 3.283, -9.836], [-6.238, -0.05, -8.017], [-2.084, 0.061, -7.954], [-10.361, -0.057, -7.948], [-10.481, 4.184, -7.662], [-6.308, 4.199, -7.606], [-2.071, 4.296, -7.559], [-8.408, 3.267, -6.523], [-8.292, 0.75, -6.702], [-4.186, 3.308, -6.56], [-4.187, 0.782, -6.74], [-12.534, 3.268, -6.501], [-12.468, 0.756, -6.732], [-4.17, 0.003, -4.214], [-4.17, 4.226, -4.214], [-12.511, 0.003, -4.214], [-12.511, 4.226, -4.214], [-8.341, 0.003, -4.214], [-8.341, 4.226, -4.214], [-6.256, 3.392, -3.01], [-6.256, 0.837, -3.01], [-2.085, 3.392, -3.01], [-2.085, 0.837, -3.01], [-10.426, 3.392, -3.01], [-10.426, 0.837, -3.01], [-2.085, 0.003, -0.602], [-2.085, 4.226, -0.602], [-10.426, 0.003, -0.602], [-10.426, 4.226, -0.602], [-6.256, 0.003, -0.602], [-6.256, 4.226, -0.602], [-4.17, 3.392, 0.602], [-4.17, 0.837, 0.602], [-12.511, 3.392, 0.602], [-12.511, 0.837, 0.602], [-8.341, 3.392, 0.602], [-8.341, 0.837, 0.602], [-12.511, 0.003, 3.01], [-12.511, 4.226, 3.01], [-8.341, 0.003, 3.01], [-8.341, 4.226, 3.01], [-4.17, 0.003, 3.01], [-4.17, 4.226, 3.01], [-2.085, 3.392, 4.214], [-2.085, 0.837, 4.214], [-10.426, 3.392, 4.214], [-10.426, 0.837, 4.214], [-6.256, 3.392, 4.214], [-6.256, 0.837, 4.214], [-10.075, -0.078, 6.502], [-10.45, 4.145, 6.714], [-6.341, -0.006, 6.622], [-6.303, 4.188, 6.711], [-2.2, -0.158, 6.508], [-2.123, 4.105, 6.693], [0.065, 0.685, 7.282], [-8.368, 3.159, 7.852], [-4.157, 0.858, 7.712], [-12.547, 3.117, 7.766], [-8.287, 0.692, 7.977], [-4.251, 3.432, 7.986], [-12.159, 5.97, 9.138], [-4.322, 0.364, 10.085], [-0.127, 3.793, 10.383], [-3.532, 4.492, 10.436], [-5.991, 2.499, 10.524], [-9.249, 3.258, 10.546], [-6.876, 5.786, 10.729], [-10.312, 6.57, 10.788], [-1.276, 0.382, 10.856], [-1.757, 4.771, 12.187], [-10.884, 4.181, 12.206], [-7.447, 3.52, 12.234], [-4.132, 2.86, 12.257], [-5.083, 5.337, 12.375], [-6.347, 0.973, 12.417], [-9.726, 1.712, 12.408], [-0.642, 2.344, 12.414], [-8.595, 6.005, 12.459], [-12.012, 6.696, 12.584], [-2.922, 0.488, 12.647], [-5.762, 3.204, 14.693], [-9.17, 3.827, 14.698], [-0.081, 4.452, 14.71], [-2.347, 2.643, 14.745], [-3.489, 5.027, 14.747], [-8.024, 1.394, 14.755], [-6.901, 5.647, 14.775], [-11.438, 2.052, 14.77], [-10.306, 6.304, 14.809], [-4.648, 0.739, 14.819], [-1.224, 0.15, 14.846], [-12.028, 6.607, 17.148], [-0.645, 2.316, 17.144], [-2.92, 0.444, 17.157], [-1.8, 4.746, 17.131], [-4.064, 2.909, 17.126], [-6.333, 1.063, 17.123], [-5.211, 5.354, 17.138], [-7.478, 3.52, 17.127], [-9.741, 1.699, 17.128], [-8.623, 5.981, 17.134], [-10.893, 4.141, 17.132], [-1.221, 0.138, 19.526], [-2.366, 2.587, 19.525], [-4.626, 0.752, 19.522], [-3.502, 5.059, 19.506], [-5.78, 3.192, 19.507], [-8.047, 1.371, 19.506], [-6.904, 5.683, 19.499], [-9.193, 3.818, 19.507], [-11.467, 1.982, 19.524], [-10.318, 6.304, 19.498], [-0.093, 4.441, 19.517]]}, "structure_relaxed_in_r2scan": {"lattice_angstrom": [[0.0, 6.778, 0.0], [-12.511, 0.0, 0.0], [-5.53, 0.022, 36.641]], "species": ["Nb", "Nb", "Nb", "Nb", "Nb", "Nb", "Nb", "Nb", "Nb", "Nb", "Nb", "Nb", "Nb", "Nb", "Nb", "Nb", "Nb", "Nb", "Nb", "Nb", "Nb", "Nb", "S", "S", "S", "S", "S", "S", "S", "Cd", "Cd", "Cd", "Cd", "Cd", "Cd", "S", "S", "S", "Cd", "S", "Cd", "S", "Cd", "S", "Cd", "S", "Cd", "S", "Cd", "S", "Cd", "S", "Cd", "S", "Cd", "S", "Cd", "S", "Cd", "S", "Cd", "S", "Cd", "S", "Cd", "S", "Cd", "S", "Cd", "S", "Cd", "S", "Cd", "S", "Cd", "S", "Cd", "S", "Cd", "S", "Cd", "S", "Cd", "S", "Cd", "S", "S", "Cd", "S", "Cd", "S", "Cd", "Cd", "Cd", "S", "S", "S", "S", "S", "S", "S", "Nb", "Nb", "Nb", "Nb", "Nb", "Nb", "Nb", "Nb", "Nb", "Nb", "Nb", "Nb", "Nb", "Nb", "Nb", "Nb", "Nb", "Nb", "Nb", "Nb", "Nb", "Nb", "Nb", "Nb", "Nb", "Nb", "Nb", "Nb", "Nb", "Nb", "Nb", "Nb", "Nb", "Nb", "Nb", "Nb", "Nb", "Nb", "Nb", "Nb", "Nb", "Nb", "Nb", "Nb"], "cartesian_positions_angstrom": [[-12.174, 5.386, -14.794], [-3.072, 6.017, -14.806], [-5.35, 4.139, -14.767], [-8.74, 4.744, -14.771], [-1.939, 3.512, -14.757], [-6.493, -0.153, -14.788], [-11.021, 2.868, -14.732], [-7.624, 2.265, -14.723], [-4.203, 1.682, -14.734], [-9.895, 0.448, -14.724], [-0.801, 1.082, -14.712], [-10.53, 5.013, -12.508], [-1.393, 5.645, -12.479], [-7.034, 4.428, -12.441], [-3.633, 3.914, -12.421], [-4.818, 6.275, -12.48], [-0.228, 3.247, -12.393], [-9.284, 2.631, -12.364], [-5.832, 2.021, -12.298], [-8.271, 0.127, -12.296], [-2.486, 1.4, -12.258], [-11.583, 0.773, -12.222], [-8.816, 4.743, -10.77], [-12.213, 5.453, -10.706], [-3.129, 6.11, -10.705], [-6.399, 0.054, -10.654], [-4.069, 2.379, -10.507], [-0.667, 1.627, -10.389], [-9.734, 1.004, -10.4], [-1.946, 3.841, -9.942], [-10.951, 3.22, -9.881], [-6.566, 3.279, -9.831], [-6.237, -0.037, -8.032], [-2.079, 0.089, -8.028], [-10.37, -0.032, -8.004], [-10.475, 4.209, -7.644], [-6.302, 4.217, -7.581], [-2.07, 4.326, -7.536], [-8.408, 3.273, -6.546], [-8.3, 0.754, -6.693], [-4.176, 3.309, -6.588], [-4.178, 0.784, -6.725], [-12.53, 3.277, -6.528], [-12.472, 0.764, -6.719], [-4.17, 0.003, -4.214], [-4.17, 4.226, -4.214], [-12.511, 0.003, -4.214], [-12.511, 4.226, -4.214], [-8.341, 0.003, -4.214], [-8.341, 4.226, -4.214], [-6.256, 3.392, -3.01], [-6.256, 0.837, -3.01], [-2.085, 3.392, -3.01], [-2.085, 0.837, -3.01], [-10.426, 3.392, -3.01], [-10.426, 0.837, -3.01], [-2.085, 0.003, -0.602], [-2.085, 4.226, -0.602], [-10.426, 0.003, -0.602], [-10.426, 4.226, -0.602], [-6.256, 0.003, -0.602], [-6.256, 4.226, -0.602], [-4.17, 3.392, 0.602], [-4.17, 0.837, 0.602], [-12.511, 3.392, 0.602], [-12.511, 0.837, 0.602], [-8.341, 3.392, 0.602], [-8.341, 0.837, 0.602], [-12.511, 0.003, 3.01], [-12.511, 4.226, 3.01], [-8.341, 0.003, 3.01], [-8.341, 4.226, 3.01], [-4.17, 0.003, 3.01], [-4.17, 4.226, 3.01], [-2.085, 3.392, 4.214], [-2.085, 0.837, 4.214], [-10.426, 3.392, 4.214], [-10.426, 0.837, 4.214], [-6.256, 3.392, 4.214], [-6.256, 0.837, 4.214], [-10.088, -0.092, 6.521], [-10.441, 4.136, 6.695], [-6.343, -0.015, 6.641], [-6.312, 4.185, 6.704], [-2.189, -0.155, 6.53], [-2.126, 4.106, 6.687], [0.074, 0.676, 7.295], [-8.374, 3.173, 7.919], [-4.164, 0.875, 7.672], [-12.544, 3.119, 7.785], [-8.291, 0.688, 7.978], [-4.26, 3.445, 8.032], [-12.188, 5.965, 9.192], [-4.355, 0.356, 10.066], [-0.142, 3.741, 10.371], [-3.534, 4.462, 10.438], [-6.002, 2.496, 10.523], [-9.255, 3.27, 10.54], [-6.859, 5.752, 10.729], [-10.279, 6.587, 10.733], [-1.324, 0.382, 10.817], [-1.736, 4.758, 12.206], [-10.887, 4.172, 12.233], [-7.444, 3.524, 12.258], [-4.142, 2.859, 12.278], [-5.051, 5.348, 12.375], [-6.352, 0.961, 12.398], [-9.727, 1.677, 12.374], [-0.618, 2.305, 12.396], [-8.608, 6.002, 12.443], [-12.022, 6.683, 12.525], [-2.962, 0.506, 12.617], [-5.787, 3.217, 14.712], [-9.175, 3.834, 14.714], [-0.08, 4.459, 14.721], [-2.351, 2.644, 14.75], [-3.489, 5.038, 14.749], [-8.043, 1.368, 14.744], [-6.899, 5.643, 14.784], [-11.461, 2.042, 14.762], [-10.312, 6.296, 14.776], [-4.654, 0.755, 14.804], [-1.22, 0.16, 14.812], [-12.018, 6.6, 17.125], [-0.638, 2.314, 17.138], [-2.928, 0.457, 17.12], [-1.8, 4.754, 17.117], [-4.061, 2.925, 17.113], [-6.347, 1.067, 17.106], [-5.2, 5.369, 17.137], [-7.482, 3.526, 17.115], [-9.752, 1.699, 17.116], [-8.612, 5.986, 17.123], [-10.878, 4.138, 17.121], [-1.218, 0.158, 19.523], [-2.357, 2.615, 19.526], [-4.624, 0.778, 19.525], [-3.501, 5.083, 19.524], [-5.761, 3.21, 19.525], [-8.033, 1.39, 19.5], [-6.9, 5.701, 19.524], [-9.17, 3.827, 19.52], [-11.46, 2.008, 19.538], [-10.324, 6.314, 19.508], [-0.083, 4.454, 19.531]]}}, {"contact_face": "(110)", "contact_strains_percent": [6.3, -6.0], "area_angstrom2": 84.8, "formula": "Cd36Nb66S46", "electron_barrier_eV": 0.07, "hole_barrier_eV": 2.09, "interface_energy_J_per_m2": -0.33, "k_mesh": [4, 4, 1], "largest_force_eV_per_angstrom": 0.08, "relaxation_settled": true, "thickest_mixed_layer_angstrom": 0.0, "contact_atoms": 66, "contact_atoms_over_3.6_angstrom_from_the_semiconductors": 44, "structure_from_the_learned_potential": {"lattice_angstrom": [[4.17, 6.778, 0.0], [-8.341, 6.778, 0.0], [3.43, -0.588, 36.328]], "species": ["Nb", "Nb", "Nb", "Nb", "Nb", "Nb", "Nb", "Nb", "Nb", "Nb", "Nb", "Nb", "Nb", "Nb", "Nb", "Nb", "Nb", "Nb", "Nb", "Nb", "Nb", "Nb", "S", "S", "S", "S", "S", "S", "S", "S", "Cd", "Cd", "Cd", "Cd", "Cd", "Cd", "S", "S", "S", "Cd", "S", "Cd", "S", "Cd", "S", "Cd", "S", "Cd", "S", "Cd", "S", "Cd", "S", "Cd", "S", "Cd", "S", "Cd", "S", "Cd", "S", "Cd", "S", "Cd", "S", "Cd", "S", "Cd", "S", "Cd", "S", "Cd", "S", "Cd", "S", "Cd", "S", "Cd", "S", "Cd", "S", "Cd", "S", "Cd", "S", "Cd", "S", "S", "S", "S", "Cd", "Cd", "Cd", "Cd", "Cd", "Cd", "S", "S", "S", "S", "S", "S", "S", "S", "Nb", "Nb", "Nb", "Nb", "Nb", "Nb", "Nb", "Nb", "Nb", "Nb", "Nb", "Nb", "Nb", "Nb", "Nb", "Nb", "Nb", "Nb", "Nb", "Nb", "Nb", "Nb", "Nb", "Nb", "Nb", "Nb", "Nb", "Nb", "Nb", "Nb", "Nb", "Nb", "Nb", "Nb", "Nb", "Nb", "Nb", "Nb", "Nb", "Nb", "Nb", "Nb", "Nb", "Nb"], "cartesian_positions_angstrom": [[-2.864, 3.676, -14.714], [2.065, 4.277, -14.703], [-3.62, 9.834, -14.69], [-0.576, 5.526, -14.686], [-0.951, 8.601, -14.683], [-0.199, 2.424, -14.671], [-5.503, 4.926, -14.666], [1.708, 7.363, -14.657], [-3.225, 6.772, -14.644], [-5.882, 7.98, -14.633], [-3.981, 12.905, -14.624], [-1.165, 10.167, -12.356], [-0.434, 3.968, -12.339], [-3.026, 5.252, -12.334], [-2.67, 2.13, -12.331], [1.882, 5.82, -12.321], [-3.844, 11.352, -12.318], [-6.101, 9.523, -12.305], [-0.714, 7.084, -12.256], [-3.402, 8.32, -12.25], [-5.676, 6.472, -12.208], [0.014, 0.892, -12.204], [-4.688, 4.945, -10.589], [0.17, 5.53, -10.582], [-0.208, 8.803, -10.56], [2.404, 7.45, -10.553], [0.496, 2.604, -10.538], [-2.444, 6.86, -10.548], [-7.456, 6.121, -10.505], [-5.105, 8.198, -10.485], [-2.123, 3.712, -9.966], [2.672, 4.292, -9.928], [-2.678, 9.976, -9.892], [-6.286, 6.651, -8.074], [2.152, 7.02, -7.87], [-2.101, 6.714, -7.901], [-2.203, 10.867, -7.643], [-2.096, 4.171, -7.585], [2.181, 4.451, -7.55], [-4.248, 3.306, -6.554], [-0.031, 7.557, -6.702], [-4.253, 9.967, -6.48], [-4.238, 7.462, -6.727], [0.099, 3.383, -6.604], [0.118, 0.859, -6.678], [0.0, 6.781, -4.214], [0.0, 4.226, -4.214], [-4.17, 6.781, -4.214], [-4.17, 4.226, -4.214], [0.0, 0.003, -4.214], [-4.17, 11.004, -4.214], [-2.085, 3.392, -3.01], [2.085, 7.615, -3.01], [-2.085, 10.169, -3.01], [-2.085, 7.615, -3.01], [2.085, 3.392, -3.01], [-6.256, 7.615, -3.01], [2.085, 6.781, -0.602], [2.085, 4.226, -0.602], [-2.085, 6.781, -0.602], [-2.085, 4.226, -0.602], [-6.256, 6.781, -0.602], [-2.085, 11.004, -0.602], [0.0, 3.392, 0.602], [0.0, 0.837, 0.602], [-4.17, 3.392, 0.602], [0.0, 7.615, 0.602], [-4.17, 10.169, 0.602], [-4.17, 7.615, 0.602], [0.0, 0.003, 3.01], [-4.17, 11.004, 3.01], [0.0, 6.781, 3.01], [0.0, 4.226, 3.01], [-4.17, 6.781, 3.01], [-4.17, 4.226, 3.01], [2.085, 3.392, 4.214], [-6.256, 7.615, 4.214], [-2.085, 3.392, 4.214], [2.085, 7.615, 4.214], [-2.085, 10.169, 4.214], [-2.085, 7.615, 4.214], [-6.325, 6.698, 6.554], [-2.116, 10.95, 6.7], [2.002, 6.578, 6.48], [2.015, 4.074, 6.727], [-1.979, 6.773, 6.604], [-1.969, 4.251, 6.676], [0.1, 7.851, 7.546], [-4.174, 7.568, 7.582], [-0.114, 0.702, 7.636], [-4.186, 10.112, 7.902], [-4.106, 3.643, 7.872], [-0.034, 3.263, 8.067], [3.588, 6.604, 9.888], [0.597, 7.698, 9.922], [-4.193, 7.116, 9.96], [1.163, 4.834, 10.485], [-1.187, 2.751, 10.499], [-4.518, 10.268, 10.544], [-1.578, 6.014, 10.538], [-3.839, 4.08, 10.548], [-6.453, 5.436, 10.559], [-1.904, 8.935, 10.579], [-6.762, 8.352, 10.583], [-2.06, 4.298, 12.199], [0.592, 3.101, 12.204], [2.866, 4.95, 12.25], [-2.788, 10.49, 12.251], [2.425, 7.981, 12.312], [0.166, 6.154, 12.307], [-0.19, 9.226, 12.316], [-4.743, 5.535, 12.33], [-5.098, 8.657, 12.328], [-2.505, 7.375, 12.338], [-7.407, 6.798, 12.355], [-1.887, 2.759, 14.626], [0.382, 4.613, 14.634], [-5.302, 10.182, 14.643], [-4.538, 3.996, 14.659], [0.762, 1.558, 14.666], [-2.272, 5.832, 14.676], [-3.024, 12.01, 14.685], [-2.65, 8.936, 14.687], [2.647, 6.468, 14.693], [-0.011, 7.688, 14.706], [-4.939, 7.086, 14.714], [-5.112, 8.63, 16.994], [2.853, 4.921, 16.985], [0.195, 6.153, 16.998], [-2.458, 7.388, 17.01], [-7.384, 6.776, 17.006], [2.471, 8.009, 16.994], [-0.179, 9.241, 16.992], [-2.83, 10.472, 16.995], [0.575, 3.08, 16.971], [-2.07, 4.305, 16.981], [-4.724, 5.539, 17.003], [-5.301, 10.162, 19.322], [2.667, 6.47, 19.333], [0.012, 7.696, 19.346], [-2.644, 8.928, 19.338], [0.773, 1.536, 19.332], [-1.886, 2.774, 19.32], [-4.536, 4.007, 19.332], [-3.019, 12.015, 19.337], [0.388, 4.626, 19.329], [-2.263, 5.855, 19.353], [-4.911, 7.08, 19.354]]}, "structure_relaxed_in_r2scan": {"lattice_angstrom": [[4.17, 6.778, 0.0], [-8.341, 6.778, 0.0], [3.443, -0.596, 36.366]], "species": ["Nb", "Nb", "Nb", "Nb", "Nb", "Nb", "Nb", "Nb", "Nb", "Nb", "Nb", "Nb", "Nb", "Nb", "Nb", "Nb", "Nb", "Nb", "Nb", "Nb", "Nb", "Nb", "S", "S", "S", "S", "S", "S", "S", "S", "Cd", "Cd", "Cd", "Cd", "Cd", "Cd", "S", "S", "S", "Cd", "S", "Cd", "S", "Cd", "S", "Cd", "S", "Cd", "S", "Cd", "S", "Cd", "S", "Cd", "S", "Cd", "S", "Cd", "S", "Cd", "S", "Cd", "S", "Cd", "S", "Cd", "S", "Cd", "S", "Cd", "S", "Cd", "S", "Cd", "S", "Cd", "S", "Cd", "S", "Cd", "S", "Cd", "S", "Cd", "S", "Cd", "S", "S", "S", "S", "Cd", "Cd", "Cd", "Cd", "Cd", "Cd", "S", "S", "S", "S", "S", "S", "S", "S", "Nb", "Nb", "Nb", "Nb", "Nb", "Nb", "Nb", "Nb", "Nb", "Nb", "Nb", "Nb", "Nb", "Nb", "Nb", "Nb", "Nb", "Nb", "Nb", "Nb", "Nb", "Nb", "Nb", "Nb", "Nb", "Nb", "Nb", "Nb", "Nb", "Nb", "Nb", "Nb", "Nb", "Nb", "Nb", "Nb", "Nb", "Nb", "Nb", "Nb", "Nb", "Nb", "Nb", "Nb"], "cartesian_positions_angstrom": [[-2.897, 3.673, -14.745], [2.036, 4.269, -14.725], [-3.65, 9.837, -14.715], [-0.605, 5.524, -14.72], [-0.974, 8.614, -14.714], [-0.204, 2.424, -14.716], [-5.543, 4.924, -14.697], [1.688, 7.37, -14.716], [-3.249, 6.784, -14.696], [-5.91, 7.988, -14.671], [-4.011, 12.908, -14.686], [-1.152, 10.175, -12.364], [-0.425, 3.957, -12.352], [-3.001, 5.255, -12.335], [-2.663, 2.135, -12.345], [1.89, 5.81, -12.333], [-3.822, 11.339, -12.32], [-6.081, 9.523, -12.305], [-0.707, 7.077, -12.292], [-3.401, 8.335, -12.233], [-5.658, 6.482, -12.235], [0.012, 0.88, -12.23], [-4.66, 4.949, -10.591], [0.201, 5.528, -10.592], [-0.187, 8.795, -10.575], [2.432, 7.449, -10.561], [0.527, 2.583, -10.552], [-2.403, 6.864, -10.558], [-7.422, 6.12, -10.532], [-5.08, 8.167, -10.472], [-2.101, 3.707, -9.934], [2.698, 4.269, -9.895], [-2.667, 9.997, -9.856], [-6.295, 6.686, -8.118], [2.14, 7.038, -7.92], [-2.107, 6.733, -7.934], [-2.19, 10.907, -7.6], [-2.093, 4.199, -7.544], [2.184, 4.478, -7.506], [-4.242, 3.301, -6.567], [-0.032, 7.558, -6.693], [-4.24, 9.973, -6.492], [-4.244, 7.471, -6.717], [0.109, 3.379, -6.622], [0.107, 0.86, -6.678], [0.0, 6.781, -4.214], [0.0, 4.226, -4.214], [-4.17, 6.781, -4.214], [-4.17, 4.226, -4.214], [0.0, 0.003, -4.214], [-4.17, 11.004, -4.214], [-2.085, 3.392, -3.01], [2.085, 7.615, -3.01], [-2.085, 10.169, -3.01], [-2.085, 7.615, -3.01], [2.085, 3.392, -3.01], [-6.256, 7.615, -3.01], [2.085, 6.781, -0.602], [2.085, 4.226, -0.602], [-2.085, 6.781, -0.602], [-2.085, 4.226, -0.602], [-6.256, 6.781, -0.602], [-2.085, 11.004, -0.602], [0.0, 3.392, 0.602], [0.0, 0.837, 0.602], [-4.17, 3.392, 0.602], [0.0, 7.615, 0.602], [-4.17, 10.169, 0.602], [-4.17, 7.615, 0.602], [0.0, 0.003, 3.01], [-4.17, 11.004, 3.01], [0.0, 6.781, 3.01], [0.0, 4.226, 3.01], [-4.17, 6.781, 3.01], [-4.17, 4.226, 3.01], [2.085, 3.392, 4.214], [-6.256, 7.615, 4.214], [-2.085, 3.392, 4.214], [2.085, 7.615, 4.214], [-2.085, 10.169, 4.214], [-2.085, 7.615, 4.214], [-6.321, 6.694, 6.566], [-2.116, 10.953, 6.688], [2.015, 6.586, 6.49], [2.011, 4.086, 6.714], [-1.971, 6.773, 6.621], [-1.978, 4.256, 6.672], [0.103, 7.877, 7.495], [-4.174, 7.598, 7.533], [-0.102, 0.746, 7.589], [-4.191, 10.131, 7.926], [-4.116, 3.66, 7.914], [-0.041, 3.301, 8.105], [3.6, 6.619, 9.847], [0.626, 7.676, 9.882], [-4.172, 7.113, 9.925], [1.193, 4.798, 10.46], [-1.149, 2.751, 10.518], [-4.472, 10.268, 10.546], [-1.541, 5.991, 10.54], [-3.807, 4.076, 10.549], [-6.426, 5.425, 10.561], [-1.868, 8.936, 10.579], [-6.73, 8.354, 10.58], [-2.055, 4.289, 12.217], [0.614, 3.11, 12.225], [2.87, 4.96, 12.225], [-2.775, 10.484, 12.278], [2.45, 7.97, 12.303], [0.191, 6.153, 12.291], [-0.177, 9.213, 12.321], [-4.732, 5.538, 12.331], [-5.071, 8.664, 12.324], [-2.495, 7.365, 12.339], [-7.394, 6.801, 12.353], [-1.898, 2.762, 14.666], [0.374, 4.617, 14.659], [-5.309, 10.188, 14.684], [-4.539, 3.997, 14.701], [0.73, 1.557, 14.683], [-2.272, 5.83, 14.699], [-3.041, 12.017, 14.702], [-2.665, 8.928, 14.702], [2.621, 6.466, 14.698], [-0.031, 7.678, 14.709], [-4.969, 7.076, 14.727], [-5.126, 8.623, 16.988], [2.836, 4.929, 17.0], [0.166, 6.155, 16.998], [-2.486, 7.386, 16.995], [-7.4, 6.776, 17.006], [2.447, 8.007, 16.99], [-0.207, 9.239, 16.999], [-2.854, 10.474, 17.015], [0.555, 3.084, 16.986], [-2.091, 4.308, 17.011], [-4.751, 5.535, 17.01], [-5.338, 10.153, 19.348], [2.642, 6.469, 19.338], [-0.009, 7.71, 19.345], [-2.665, 8.926, 19.351], [0.741, 1.53, 19.334], [-1.905, 2.775, 19.336], [-4.558, 4.003, 19.361], [-3.049, 12.014, 19.356], [0.364, 4.628, 19.361], [-2.274, 5.853, 19.358], [-4.929, 7.085, 19.348]]}}], "notes_on_the_results": {"notes": ["in cells 1, 2 and 3 the two interfaces together are rich in the semiconductor's anions, as the search could choose among a face's endings and add atoms; a real contact with fewer to draw on could have another barrier", "at electron barriers under 0.18 eV the Fermi level is inside r²SCAN's own conduction band, whose electrons may hold the barrier up", "a negative interface energy may mean that the two crystals gain by reacting, or may come from where a free chemical potential was put in its range. The barrier is that of the arrangements found, and another search could give a different one", "the search could add or remove atoms at the chemical potentials given, as if from a reservoir, and the interface energy includes what that gained; had the two crystals been their only source, with pure elements left over, the same cells would give 0.24 J/m², or less if those elements reacted in turn", "the calculated gap is 0.2 to 0.4 eV narrower than the measured one"]}, "run_times": ["structure search with the learned potential PET-MAD, 4 runs (98 to 148 atoms): 505 to 1,044 s each on 16 vCPUs (AMD EPYC).", "r²SCAN relaxation in our DFT code, 3 runs (142 to 148 atoms): 161 to 285 s each on 16 vCPUs (AMD EPYC).", "r²SCAN single point in our DFT code (142 atoms): 540 s on 16 vCPUs (AMD EPYC).", "r²SCAN single point in our DFT code, 2 runs (145 to 148 atoms): 151 to 519 s each on 16 vCPUs (AMD EPYC)."]}